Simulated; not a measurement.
{"formula": "Ca5Ag4Zn", "space_group": "P4/mmm", "property": "electric field gradients and quadrupole couplings", "method": {"name": "r²SCAN", "program": "dft", "known_error": "In our tests on 74 crystals, 83 quadrupole couplings of various elements lay typically 10% from the measured ones, and within 25% four times in five, though small ones can be far off."}, "notes": ["The gradients are for atoms at rest. Vzz is the tensor's principal value of largest size. A coupling is the size of eQVzz/h, for the isotope's tabulated quadrupole moment Q (Stone, IAEA, INDC(NDS)-0833, 2021). A site's number counts its element's sites in the structure's order."], "caution": "Some of these results are doubtful; see the notes after them.", "structure": {"cell": {"a": 3.689, "c": 18.287}, "sites": [["Ca", "1a", 0, 0, 0], ["Ca", "2g", 0, 0, 0.2004], ["Ca", "2g", 0, 0, 0.4017], ["Ag", "2h", 0.5, 0.5, 0.1002], ["Ag", "2h", 0.5, 0.5, 0.3013], ["Zn", "1d", 0.5, 0.5, 0.5]], "relaxed_in": "r²SCAN", "starting_structure": "a calculated one from the Alexandria database"}, "values": {"sites": {"Ca1": {"Vzz_1e21_V_per_m2": 0.17, "asymmetry": 0.0, "isotope": "43Ca", "quadrupole_coupling_size_MHz": 0.171, "highest_NQR_line_MHz": 0.037}, "Ca2": {"Vzz_1e21_V_per_m2": null}, "Ca3": {"Vzz_1e21_V_per_m2": null}, "Ag1": {"Vzz_1e21_V_per_m2": -0.31, "asymmetry": 0.0}, "Ag2": {"Vzz_1e21_V_per_m2": -1.69, "asymmetry": 0.0}, "Zn": {"Vzz_1e21_V_per_m2": 0.66, "asymmetry": 0.0, "Vzz_axis": "along c", "isotope": "67Zn", "quadrupole_coupling_size_MHz": 1.95, "highest_NQR_line_MHz": 0.585}}}, "ground_state": {"method": "r²SCAN", "program": "dft", "energy_above_hull_meV_per_atom": 35, "magnetic_order": "none"}, "notes_on_the_results": {"notes": ["In 10²¹ V/m², Vzz comes out as +0.14 (asymmetry 0.00) at Ca2 and +0.13 (asymmetry 0.00) at Ca3. That isn't given as a value, since it changes much with the k-points.", "At Zn, a coarser mesh of k-points changes the gradient by 23%.", "At Ca1, Ag1 and Ag2, a coarser mesh of k-points may change the gradient by up to a quarter, or by 0.04 × 10²¹ V/m² where it is small."]}, "run_times": {"this_property": ["r²SCAN single point with electric field gradients, 2 runs (10 atoms): 11 s (864 k-points) and 17 s (1,536 k-points) on 16 vCPUs (AMD EPYC)."]}}